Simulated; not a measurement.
{"formula": "CaCu4Sn2", "space_group": "I4/mcm", "property": "plasma frequency and Fermi velocity", "method": {"name": "r²SCAN", "program": "The DFT code and BoltzTraP2 26.3.1", "known_error": "In our tests on 28 metals, its plasma frequencies missed the measured ones by 13% in the median and were mostly too high, most of all in the magnets Fe and FeSn, at 1.7 and 2.6 times the measured."}, "notes": ["BoltzTraP2 interpolated the bands from 511 irreducible k-points. The sums over the Fermi surface are at 300 K, without spin–orbit coupling. The plasma frequency is Drude's, unscreened. All electrons are taken to have one mean free path λ, which isn't calculated. Correlations that make electrons heavier are left out."], "structure": {"cell": {"a": 8.026, "c": 7.739}, "sites": [["Ca", "4a", 0, 0, 0.25], ["Cu", "16l", 0.1368, 0.6368, 0.1629], ["Sn", "8h", 0.3384, 0.8384, 0]], "relaxed_in": "r²SCAN", "starting_structure": "a calculated one from the Alexandria database"}, "values": {"plasma_frequency_eV": 4.91, "rms_fermi_velocity_1e5_m_per_s": 8.01, "resistivity_times_mean_free_path_1e-16_ohm_m2": 17.3, "lowest_plasma_frequency_eV": 4.77, "highest_plasma_frequency_eV": 5.17, "resistivity_times_mean_free_path_along_best_axis_1e-16_ohm_m2": 16.0, "resistivity_times_mean_free_path_along_worst_axis_1e-16_ohm_m2": 18.1}, "ground_state": {"method": "r²SCAN", "program": "dft", "energy_above_hull_meV_per_atom": 24, "magnetic_order": "none"}, "notes_on_the_results": {"notes": ["The plasma frequency is 4.77 eV in the ab plane and 5.17 along c, with a root mean square of 4.91. On their own k-mesh, these sums have 0.26 states per eV and atom at the Fermi level.", "The resistivity times λ is 18.1 × 10⁻¹⁶ Ω m² in the ab plane and 16.0 along c, with a harmonic mean of 17.3."]}, "run_times": {"this_property": ["r²SCAN single point with band energies (14 atoms, 192 k-points, bands at 40 k-points): 41 s on 4 vCPUs (Intel Xeon).", "r²SCAN single point with band energies, 6 runs (14 atoms, 192 k-points): from 18 s (bands at 84 k-points) to 40 s (bands at 320 k-points) on 16 vCPUs (AMD EPYC), summing to 2.6 min.", "BoltzTraP2, band interpolation and Boltzmann transport, 4 runs (14 atoms, 5 bands): from 7 s (40 irreducible k-points) to 15 s (212 irreducible k-points) on 4 vCPUs, summing to 39 s.", "Together these used 48 vCPU-minutes."]}}